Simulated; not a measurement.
{"formula": "Hf4MnRu3", "space_group": "Pmmm", "property": "magnetocrystalline anisotropy and orbital moments", "method": {"name": "r²SCAN with spin–orbit coupling, in the projected form, by second variation, summed by tetrahedra", "program": "dft", "known_error": "On 20 ferromagnetic metals in our tests, given their measured structures and orders, it had the measured easy direction for 16 and the anisotropy constant within a factor of two for 10, but another order can reverse its sign. r²SCAN has no unique form for spins that can tilt. On 60 random magnets with small cells, in the DFT code but with smearing, older PAW data and coarser k-meshes, the spin–orbit part in its multicollinear form, which we trust less, differed from the projected form's by a median of 21%, and had the other sign for 6. In the projected form, second variation came within 10% of self-consistent runs for 56 of the 58 of those that had both."}, "notes": ["The anisotropy is for 0 K, and includes the dipolar energy. We haven't tested the orbital moments against measurements.", "An element's sites are numbered as they come in the structure."], "caution": "Some of these results are doubtful; see the notes after them.", "values": {"anisotropy_constant_MJ_per_m3": 0.0062, "anisotropy_energy_meV_per_magnetic_atom": 0.0051, "easy_axis": "c", "hard_axis": "a", "direction_is_clear_of_the_k_point_error": true, "orbital_moments_μB": {"spins along c": {"Hf1": -0.006, "Hf3": -0.002, "Mn": 0.01}, "spins along b": {"Hf1": -0.003, "Hf3": -0.003, "Mn": -0.001}}}, "structure": {"cell": {"a": 3.205, "b": 4.549, "c": 9.072}, "sites": [["Hf", "1a", 0, 0, 0], ["Hf", "1c", 0, 0, 0.5], ["Hf", "2r", 0, 0.5, 0.2432], ["Mn", "1f", 0.5, 0.5, 0], ["Ru", "1h", 0.5, 0.5, 0.5], ["Ru", "2s", 0.5, 0, 0.2501]], "relaxed_in": "r²SCAN", "starting_structure": "a calculated one from the Alexandria database"}, "ground_state": {"method": "r²SCAN", "program": "dft", "energy_above_hull_meV_per_atom": 37, "magnetic_order": "ferromagnetic", "kind_of_order_is_decided_in_this_method": false}, "notes_on_the_results": {"notes": ["Spin–orbit coupling is added to the collinear state by second variation. In r²SCAN the spin moments within atomic spheres are Hf1 −0.03, Mn 0.28 μB.", "The easiest direction is c. Spins along b cost 0.0051 meV per magnetic atom more, and along a, the hardest, 0.0188. The barrier between the first two is K = 0.0062 MJ/m³, to within about 0.0016 from the k-points and how they are summed.", "In meV per magnetic atom, the energy along b less that along c is made of +0.0062 from spin–orbit coupling in second variation with smearing, −0.0009 from removing the smearing and −0.0001 from the dipolar fields between the atoms (without a sample's shape). Half the change in each element's spin–orbit energy is Hf −0.0135, Mn +0.0150, Ru +0.0054. That splits what two elements cause together equally between them, and would add up to the first part if second order were exact.", "Orbital moments are means over a site's atoms, projected on orthogonalised (Löwdin) atomic orbitals, in second variation, and positive where parallel to the atom's spin.", "The elements' parts nearly cancel, so second variation may be far off a self-consistent result.", "The dipolar part is summed over the spin density of the run without spin–orbit coupling. It leaves out each atom's field on itself, taking an atom to be all the points that lie nearest to it.", "In its projected form, r²SCAN sees the spin density only along the direction that is being tested, so a tilt of the spins away from that direction has no exchange field.", "The moments in this calculation differ from the ground state's by up to 0.11 μB, so it may be in another electronic state, with another anisotropy.", "By the DFT code's own check, second variation's spin–orbit part may be off even in sign, through terms of higher order in the coupling or too coarse a k-mesh.", "The finest k-mesh has 2,048 points. The directions' energies are summed on it by tetrahedra, which have no smearing but converge more slowly with the k-mesh. The density, the spin and orbital moments and the elements' shares have a Gaussian smearing of 0.1 eV. The PAW data and the cutoff, of 528 eV, are the defaults of the DFT code.", "The remaining notes are on the crystal's structure and ground state.", "The magnetic order is undecided, since the lowest states are too close to rank with confidence. DFT often gives a metal weak moments that the real one lacks, so this one's may not be real."]}, "run_times": {"this_property": ["r²SCAN single point (8 atoms, 256 k-points, spin-polarised): 47 s on 4 vCPUs (Intel Xeon).", "NumPy and SciPy, dipolar sum over the spin density: 5 s on 4 vCPUs (Intel Xeon).", "r²SCAN single point with force-theorem magnetic anisotropy, continued from the converged state, 2 runs (8 atoms, 256 k-points, spin-polarised): 1.9 min and 5.8 min (2,048-point k-mesh for the non-self-consistent bands) on 4 vCPUs (Intel Xeon).", "Together these used 34 vCPU-minutes."]}}